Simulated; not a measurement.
{"formula": "Cs4CaCl6", "space_group": "R-3c", "property": "effective masses", "method": {"name": "r²SCAN+rVV10 without spin–orbit coupling or phonons, as the bare bands' conductivity masses, averaged over each edge's carriers at 300 K", "program": "The DFT code and BoltzTraP2 26.3.1", "known_error": "We have no test on bands as narrow as its holes', whose masses depend strongly on the functional, and whose real carriers often hop as small polarons, while in our tests the electrons' masses of 12 semiconductors were 8% off HSE06's."}, "notes": ["A carrier's mass is the harmonic mean over directions.", "The distance to the next band is the least at one k-point, among the states within 0.1 eV of the edge.", "Spin–orbit coupling splits a degenerate valence top, and can make the holes' density-of-states mass lighter.", "The remaining notes are on the crystal's structure and ground state.", "The gap of a halide in r²SCAN+rVV10 is typically 25 to 35% too narrow, by our tests."], "values": {"electron_mass_mₑ": 0.49, "electron_masses_by_direction_mₑ": {"in the ab plane": 0.5, "along c": 0.48}, "electron_density_of_states_mass_mₑ": 0.48, "effective_density_of_conduction_states_at_300_K_per_cm3": 8.3e+18, "conduction_bottom_at": "Γ", "distance_to_the_next_conduction_band_eV": 0.5, "hole_mass_mₑ": 17, "hole_masses_by_direction_mₑ": {"in the ab plane": 15, "along c": 22}, "hole_density_of_states_mass_mₑ": 16, "effective_density_of_valence_states_at_300_K_per_cm3": 1.6e+21, "valence_top_at": "Γ", "distance_to_the_next_valence_band_eV": 0.0}, "structure": {"cell": {"a": 12.896, "c": 16.521}, "sites": [["Cs", "6a", 0, 0, 0.25], ["Cs", "18e", 0.3671, 0, 0.25], ["Ca", "6b", 0, 0, 0], ["Cl", "36f", 0.0231, 0.1839, 0.4037]], "relaxed_in": "r²SCAN+rVV10", "starting_structure": "a calculated one from the Alexandria database"}, "ground_state": {"method": "r²SCAN+rVV10", "program": "dft", "energy_above_hull_meV_per_atom": 10, "magnetic_order": "none"}, "notes_on_the_results": {"notes": ["Two bands meet at the valence top, to within 5 meV."]}, "run_times": {"this_property": ["r²SCAN+rVV10 single point with band energies, 5 runs (22 atoms, 3×3×3 k-mesh): from 15 s (bands at 14 k-points) to 94 s (bands at 320 k-points) on 16 vCPUs (Intel Xeon), summing to 4.4 min.", "BoltzTraP2, band interpolation and Boltzmann transport (22 atoms, 19 bands, 140 irreducible k-points): 5 s on 4 vCPUs (AMD EPYC).", "Together these used 70 vCPU-minutes."]}}